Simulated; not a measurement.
{"formula": "BiTeBr", "space_group": "P6_3mc", "property": "refractive index and optical absorption", "method": {"name": "r²SCAN+rVV10 by independent particles, moved to HSE06's gap, without excitons, local fields, phonons or spin–orbit coupling", "program": "dft", "known_error": "In our test on PbTe, whose gap spin–orbit coupling nearly closes, this method falsely made it a solar cell of 28% efficiency."}, "notes": ["Local fields would lower the index and the absorption most for light polarised perpendicular to its layers. In our tests on four layered semiconductors, that index less the one within the layers was 0.2 to 0.6 too high, so a large birefringence may be half the real one, and a small one many times too small or of the wrong sign. If p, d or f levels of Bi and Te form a band edge, spin–orbit coupling mixes them, which can brighten a weak or forbidden transition, though not one that parity forbids, and can shrink the spread between polarisations.", "The onsets share the error of HSE06's gap. In our tests on 56 compounds of Tl, Pb or Bi, HSE06 without spin–orbit coupling missed the measured gap by 0.5 eV on average, and was usually too wide.", "The remaining notes are on the crystal's structure and ground state.", "The ground state's two gaps alone don't show whether spin–orbit coupling has inverted the bands.", "Without spin–orbit coupling, the gap in r²SCAN+rVV10 of a compound of Pb, Bi or Po can be far wider than the real one, as it is in PbTe and Bi₂Te₃.", "With spin–orbit coupling a gap in r²SCAN+rVV10 is usually too narrow, unless the bands are inverted, so it needn't be nearer the real one than the gap without."], "caution": "Some of these results are doubtful; see the notes after them.", "structure": {"cell": {"a": 4.281, "c": 13.273}, "sites": [["Bi", "2b", "1/3", "2/3", 0], ["Te", "2b", "1/3", "2/3", 0.3691], ["Br", "2a", 0, 0, 0.141]], "relaxed_in": "r²SCAN+rVV10", "starting_structure": "a calculated one from the Alexandria database"}, "values": {"refractive_index_at_long_wavelengths": 3.11, "electronic_permittivity": 9.68, "refractive_index_at_589_nm": 3.75, "refractive_index_at_589_nm_by_polarisation": {"across c": 3.9, "along c": 3.4}, "birefringence_at_long_wavelengths": 0.254, "birefringence_at_589_nm": 0.501, "abbe_number": null, "onset_of_direct_absorption_at_1_per_μm_eV": 1.94, "onset_above_band_gap_eV": 0.25, "onset_of_direct_absorption_at_10_per_μm_eV": 2.53, "direct_absorption_at_589_nm_per_μm": 1.4, "efficiency_of_an_ideal_solar_cell_0.5_μm_thick_by_direct_absorption_percent": 21.6}, "ground_state": {"method": "r²SCAN+rVV10", "program": "dft", "energy_above_hull_meV_per_atom": 0, "magnetic_order": "none"}, "notes_on_the_results": {"notes": ["Spin–orbit coupling takes much of HSE06's gap, so this spectrum, which lacks it, may be far from the real one.", "Every transition is moved up by 0.27 eV, which makes the least direct gap 1.71 eV, as in HSE06. The band gap in HSE06 is 1.69 eV, and without phonons nothing is absorbed between the two.", "The transition across r²SCAN+rVV10's least direct gap, at Γ, is weak: its Kane energy 2|p|²/m is 0.85 eV, as a mean over polarisations (0.00 across c and 2.5 along c). The first transition at that point whose mean Kane energy is 1 eV or more lies 0.68 eV higher.", "Some polarisation reaches 1 per μm at 1.76 eV, and at 2.12 eV all of them do, a spread of 0.35 eV. By axis, it is first reached at 2.12 eV across c and 1.76 eV along c.", "Up to 9 eV, the mean ε₂, smoothed by 0.1 eV, has peaks of 20 at 3.7 eV, 19 at 4.3 eV and 2.3 at 6.9 eV.", "Light of 589 nm lies above the direct gap, so the index there is the real part of a complex one, which we haven't tested and which can change fast with the wavelength. The mean index rises by 0.8574 from 656 to 486 nm, for an Abbe number of 3.2, which doesn't count, since the crystal absorbs at or near those wavelengths.", "Sunlight (AM1.5G) offers 22.7 mA/cm² above the band gap of 1.69 eV, of which a film 500 nm thick on a mirror, with no reflection at its front, absorbs 17.0. With only the radiative loss of a perfect absorber with that gap, a film's efficiency would be 21.6%.", "Spin–orbit coupling, which is left out, narrows the least direct gap by 1.08 eV, and may move the onsets by as much. The absorption at 589 nm could then be much stronger. A solar cell's efficiency could be far from this one."]}, "run_times": {"this_property": ["HSE06 single point with band energies (6 atoms, 98 k-points, bands at 2 k-points): 35 s on 16 vCPUs (Intel Xeon).", "r²SCAN+rVV10 single point with independent-particle optics (6 atoms, 147 k-points, 75 bands, k·p interpolation between the k-points): 41 s on 4 vCPUs (Intel Xeon).", "r²SCAN+rVV10 single point with independent-particle optics (6 atoms, 147 k-points, 1 k-point for the optics, 11 empty bands): 26 s on 4 vCPUs (Intel Xeon).", "Together these used 14 vCPU-minutes."]}}